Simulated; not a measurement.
{"material": "monolayer SnSe on Fe(100)", "family": "contacts to monolayer semiconductors", "design": {"channel": "SnSe", "contact": "Fe", "face": "(100)"}, "method": "r²SCAN+rVV10 with PAW at 420 eV and 0.1 eV of Gaussian smearing relaxes one sheet on a slab at least 6.5 Å thick, from a structure that the learned potential PET-MAD has chosen and relaxed. A metal's values are the mean of two thicknesses. The free sheet's band edges are HSE06's, with spin–orbit shifts from r²SCAN in VASP.", "check_against_measurements": {"summary": "Against published spectra of 18 monolayers on clean conductors (such as those of Bruix et al.), hole barriers were 0.20 eV off (root mean square, and 0.64 at worst), and the change from one channel to another 0.13 eV off, while three monolayer transistors' electron barriers (Xing et al. and Liu et al.) were 0.16 to 0.63 eV under the calculated ones. The change from one contact to another is much less sure: in those spectra it was 0.23 eV off, no better than predicting no change (0.20), and in devices, mostly of thicker flakes that were calculated as one sheet, it was 0.34 eV off against 0.42, a gain that rests on one laboratory's series, with only 5 of 14 large calculated changes measured at half their size or more. One more measured contact gave no result, as its relaxation didn't settle. A later comparison, with one spectrum each of MoSSe, WSSe, PtTe₂, phosphorene, arsenene and PbI₂ (such as that of Sakano et al.), was worse: their hole barriers were 0.38 eV off (0.73 for phosphorene), and a change of channel 0.41 eV, against 0.73 for predicting none. Beyond those, only the dichalcogenides of Mo and W, PtSe₂, InSe and GaSe were compared. The other properties, the metallic compounds and most of the other contacts weren't.", "properties": {"electron barrier": {"bar": "missed, with an error of 0.23 eV in a change of contact in spectra, against 0.20 for predicting no change, though it met the bar in devices and, over all the spectra, for a change of channel", "least_change_taken_as_resolved": "0.45 eV"}, "hole barrier": {"bar": "missed, with an error of 0.23 eV in a change of contact in spectra, against 0.20 for predicting no change, though it met the bar in devices and, over all the spectra, for a change of channel", "least_change_taken_as_resolved": "0.45 eV"}}, "failed": {"a barrier's change between two contacts, against spectra": "an error in a change of 0.23 eV, against a bar of 0.40 and 0.20 for predicting no change, though it beat that against devices"}}, "no_result": "The atoms were still rearranging after 8 steps of relaxation.", "run_times": ["starting structure from the learned potential PET-MAD, 2 runs (124 to 140 atoms): 162 to 176 s each on 16 vCPUs (AMD EPYC).", "r²SCAN+rVV10 relaxation in our DFT code, 6 runs (124 to 140 atoms): 5,786 to 6,630 s each on 60 vCPUs (AMD EPYC, Intel Xeon)."]}